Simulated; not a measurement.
{"formula": "LiInSe2", "space_group": "Pna2_1", "property": "point defect", "of": {"defect": "Se vacancy", "site": ["Se", "4a", 0.0811, 0.6307, 0.3823]}, "method": {"name": "r²SCAN+rVV10 supercell at one k-point, searched from several starting structures in PBEsol, corrected for its size, and set against HSE06's band edges", "program": "VASP 6.6.1, with our DFT code for the band edges and the permittivity, and pydefect 0.10.1 for the correction", "known_error": "Seven anion vacancies' levels were 0.6 eV from measured ones on average; formation energies were 0.5 eV off for Schottky and Frenkel pairs, nearly all in halides, and a like calculation of neutral oxygen vacancies was 0.8 eV off."}, "notes": ["Charges from +2 to −2 were calculated, in a supercell of 48 atoms whose images lie 9.9 Å apart. There, at one mean-value k-point, away from Γ, VASP relaxed 15 defect structures with PBEsol, and then, with r²SCAN+rVV10, the best at each charge that the defect held. A relaxation stops, often at its first step in the second functional, once it is predicted to gain under 4 meV more in the first or 8 meV in the second, and that gain is counted. One that runs out of steps may have up to 50 meV left. The size correction (after Kumagai and Oba) uses a static permittivity of 7.5 to 8.4 by axis. Of two sites it is on the one that is lowest at a charge of +2, by 0.09 eV in PBEsol. Its other charges were started only there, and on another site its levels may differ.", "The remaining notes are on the crystal's structure and ground state.", "The gap in r²SCAN+rVV10 is typically 20 to 30% too narrow, by our tests."], "caution": "Some of these results are doubtful; see the notes after them.", "values": {"host_band_gap_eV": 2.66, "stable_charges": [2, 0, -1, -2], "transition_levels": [{"charges": "+2/0", "above_valence_band_eV": 0.91, "below_conduction_band_eV": 1.75}, {"charges": "0/-1", "above_valence_band_eV": 2.47, "below_conduction_band_eV": 0.19}, {"charges": "-1/-2", "above_valence_band_eV": 2.65, "below_conduction_band_eV": 0.01}], "formation_energy_with_fermi_level_at_valence_band_top_eV": {"+2": -0.7, "+1": 0.51, "0": 1.12, "-1": 3.58, "-2": 6.23}, "formation_energy_with_fermi_level_in_mid_gap_eV": 1.12, "growth_for_these_energies": {"favours_the_defect": "most", "chemical_potentials_from_elements_at_0_K_eV": {"Se": -1.32}, "in_equilibrium_with": ["elemental In", "solid Li₂Se from the Materials Project"]}, "opposite_growth": {"chemical_potentials_from_elements_at_0_K_eV": {"Se": 0.0}, "in_equilibrium_with": ["elemental Se"], "adds_to_formation_energy_eV": 1.31}, "unpaired_electrons": {"+2": 0, "0": 0, "-1": 1, "-2": 0}, "capture_of_a_carrier": {"charge_before": 2, "captures": "electron", "zero_phonon_line_eV": 1.44, "relaxation_energy_eV": 1.11, "mean_phonon_energy_meV": 8, "huang_rhys_factor": 141.3, "classical_barrier_to_nonradiative_capture_eV": 0.02, "emission_peak_if_radiative_eV": null, "emission_width_at_300_K_eV": null}}, "structure": {"cell": {"a": 7.22, "b": 8.419, "c": 6.824}, "sites": [["Li", "4a", 0.0872, 0.1233, 0], ["In", "4a", 0.0802, 0.6257, 0.0019], ["Se", "4a", 0.0811, 0.6307, 0.3823], ["Se", "4a", 0.0824, 0.121, 0.3722]], "relaxed_in": "r²SCAN+rVV10", "starting_structure": "a calculated one from the Materials Project"}, "ground_state": {"method": "r²SCAN+rVV10", "program": "our DFT code", "energy_above_hull_meV_per_atom": 0, "magnetic_order": "none"}, "notes_on_the_results": {"notes": ["Aligned by the mean electrostatic potential, HSE06's valence-band top lies 0.29 eV below r²SCAN+rVV10's, and its conduction-band bottom 0.19 eV above r²SCAN+rVV10's, whose gap is 2.17 eV with the supercell's settings. Unless it is said below, a deep level stays put while those edges move, so its depth changes by that edge's shift.", "The level (+2/0) takes more than one electron at once (negative U), and there the charge +1 lies 0.30 eV higher.", "At a charge of +2, one In atom nearby moves 1.2 Å away from the site, and then has 4 Se at 2.54 to 2.93 Å, while one other In atom moves 0.8 Å away from the site. At a charge of 0, its 2 nearest Li (at first 2.53 Å away) move about 0.3 Å outwards, and its 2 nearest In (at first 2.59 Å away) move about 0.5 Å inwards. At a charge of −1, with one unpaired electron and 64% of the atoms' spin on two In and one Se, its 2 nearest Li (at first 2.53 Å away) move by under 0.05 Å on average, and its 2 nearest In (at first 2.59 Å away) move about 0.55 Å inwards. At a charge of −2, its 2 nearest Li (at first 2.53 Å away) move about 0.3 Å inwards, and its 2 nearest In (at first 2.59 Å away) move about 0.55 Å inwards.", "At a charge of +2 the defect can capture an electron from the conduction-band bottom, which frees 1.44 eV. The atoms then move, by 11.0 amu^½ Å in mass-weighted distance, and give 1.11 eV to phonons, so the emission peaks at 0.33 eV. Of that relaxation, 0.10 eV is the correction for the cell's size, mostly for the ions' polarisation beyond it. The motion and its forces are only those within the cell. By the forces that set off that motion, the phonons' mean energy is 8 meV, and so the Huang–Rhys factor is 141. That makes the band 0.22 eV wide at half its height in the cold, and 0.57 eV at 300 K. The two states' parabolas cross 0.02 eV up, which is the classical barrier to capture without light. Any error in HSE06's gap passes into these energies. This capture is at the level (+2/+1), 1.21 eV above the valence-band top and 1.44 eV below the conduction-band bottom. That isn't among the levels above, since the state at a charge of +1 misses being stable by 0.30 eV where it comes nearest. In that state, with one unpaired electron and 47% of the atoms' spin on one In, one In atom nearby moves 1.1 Å away from the site, and then has 3 Se at 2.53 Å. Stiff modes rule the phonons' mean energy, so the Huang–Rhys factor is a lower bound. By these energies so much of what the capture frees goes to phonons that it would hardly give light, so its peak and width are only for information. In our tests in GaN, this method's emission peaks were 0.15 to 0.9 eV too low.", "That near the conduction-band bottom, and at so high a charge, (−1/−2) may not lie in the gap at all, given the error of the correction for the cell's size.", "With the Fermi level less than 0.35 eV above the valence-band top its energy is below zero, so it would form until it had pushed the Fermi level back.", "The level (0/−1) lies inside r²SCAN's own conduction band, and would leave the gap if it moved with that edge to HSE06's. The level (−1/−2) lies inside r²SCAN's own conduction band, and would leave the gap if it moved with that edge to HSE06's. The charge −1 is stable by only 0.09 eV, which is within this method's error, so it may not be stable at all. Only the nearest neighbours are listed, so longer bonds may be left out. HSE06 often makes so wide a gap too narrow, by a few tenths of an eV or, in the widest, by over 2 eV, so levels may lie further from one edge or both than is given, and one just inside the true gap may be missed. The edges' error also passes into the formation energies of charged states, and of those with a shallow or localised carrier.", "Another form of this crystal is 1 meV per atom lower, so this one may be unstable to a distortion that this supercell can't hold."]}, "run_times": {"this_property": ["Our DFT code, r²SCAN single point, 2 runs (16 atoms): 13 s (24 k-points) and 29 s (96 k-points) on 4 vCPUs (Intel Xeon 6975P-C).", "Our DFT code, r²SCAN single point with band energies, 3 runs (16 atoms): from 15 s (24 k-points, bands at 4 k-points) to 53 s (54 k-points, bands at 4 k-points) on 4 vCPUs (Intel Xeon), summing to 2.0 min.", "Our DFT code, HSE06 single point (16 atoms, 36 k-points): 1.8 min on 16 vCPUs (AMD EPYC).", "Our DFT code, r²SCAN DFPT Γ-point phonons, permittivity and Born charges with their ground state (16 atoms, 36 k-points, further k-points of its own for the field's response): 73 s on 16 vCPUs (AMD EPYC).", "pydefect, finite-size charge corrections, 17 runs: 2 to 4 s each on 4 vCPUs, summing to 43 s.", "Its runs, timed or not, include those on the perfect crystal, and any on an element, but not those behind its hull of competing phases."]}}